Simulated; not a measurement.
{"formula": "Rh3Sb", "space_group": "P6_3/mmc", "property": "plasma frequency and Fermi velocity", "method": {"name": "r²SCAN", "program": "The DFT code and BoltzTraP2 26.3.1", "known_error": "In our tests on 28 metals, its plasma frequencies missed the measured ones by 13% in the median and were mostly too high, most of all in the magnets Fe and FeSn, at 1.7 and 2.6 times the measured."}, "notes": ["BoltzTraP2 interpolated the bands from 6240 irreducible k-points. The sums over the Fermi surface are at 300 K, without spin–orbit coupling. The plasma frequency is Drude's, unscreened. All electrons are taken to have one mean free path λ, which isn't calculated. Correlations that make electrons heavier are left out."], "caution": "The crystal's structure or ground state is in some doubt; see the notes after the results.", "structure": {"cell": {"a": 5.609, "c": 4.448}, "sites": [["Rh", "6h", 0.8364, 0.6728, 0.25], ["Sb", "2c", "1/3", "2/3", 0.25]], "relaxed_in": "r²SCAN", "starting_structure": "a calculated one from the Alexandria database"}, "values": {"plasma_frequency_eV": 3.89, "rms_fermi_velocity_1e5_m_per_s": 3.53, "resistivity_times_mean_free_path_1e-16_ohm_m2": 12.2, "lowest_plasma_frequency_eV": 3.4, "highest_plasma_frequency_eV": 4.72, "resistivity_times_mean_free_path_along_best_axis_1e-16_ohm_m2": 8.88, "resistivity_times_mean_free_path_along_worst_axis_1e-16_ohm_m2": 15.0}, "ground_state": {"method": "r²SCAN", "program": "dft", "energy_above_hull_meV_per_atom": 61, "magnetic_order": "none"}, "notes_on_the_results": {"notes": ["The plasma frequency is 3.40 eV in the ab plane and 4.72 along c, with a root mean square of 3.89. On their own k-mesh, these sums have 0.70 states per eV and atom at the Fermi level.", "The resistivity times λ is 15.0 × 10⁻¹⁶ Ω m² in the ab plane and 8.88 along c, with a harmonic mean of 12.2.", "The remaining notes are on the crystal's structure and ground state.", "Another structure of this formula, one from the Materials Project in space group Pm-3m, lies 52 meV per atom below the crystal."]}, "run_times": {"this_property": ["r²SCAN single point with band energies, 2 runs (8 atoms, 441 k-points): 18 s (bands at 72 k-points) and 30 s (bands at 152 k-points) on 4 vCPUs (Intel Xeon).", "r²SCAN single point with band energies, 14 runs (8 atoms, 441 k-points): from 6 s to 33 s (both of those: bands at 320 k-points) on 16 vCPUs, summing to 3.9 min.", "BoltzTraP2, band interpolation and Boltzmann transport, 5 runs (8 atoms, 7 bands): from 3 s (72 irreducible k-points) to 46 s (2,268 irreducible k-points) on 4 vCPUs (AMD EPYC), summing to 67 s.", "BoltzTraP2, band interpolation and Boltzmann transport (8 atoms, 7 bands, 6,240 irreducible k-points): 4.5 min on 32 vCPUs (AMD EPYC).", "Together these used 3.5 vCPU-hours."]}}